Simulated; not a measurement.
{"formula": "TaNbCrFe", "space_group": "F-43m", "property": "magnetic ground state among collinear orders", "method": {"name": "r²SCAN", "program": "dft", "known_error": "On metals of V to Ni other than oxides and halides in our tests, it told rightly whether a magnet has a net moment or is an antiferromagnet in 82 of 96, made strong magnets' net moments 14% too large on average, and gave moments to 13 of 22 that have no magnetic order. Its competing phases and elements may have used any of our builds. Put on one zero, their energies agreed within 0.13 meV per atom in nine of ten, but about one magnetic run in fifty ended in another state."}, "notes": ["The moments are spins alone, and a site's is that within a sphere whose radius is about 0.4 of its atom's shortest bond.", "The values with spin–orbit coupling rest on a further run, with no atom moved and the spins started along c. All the others leave it out.", "r²SCAN puts the magnetic metals Cr, Fe and Co too low in energy beside many of their compounds, so one that has been made can seem unstable, most of all where that element is among its competing phases.", "Plain r²SCAN's moments in the antiferromagnetic metals that we tested were about right where the measured ones are large, but 1 to 2 μB too high where those are about 2 μB or less. Plain r²SCAN also gives moments, small or large, to many metals that have no magnetic order."], "caution": "Some of these results are doubtful; see the notes after them.", "structure": {"cell": {"a": 6.127}, "sites": [["Ta", "4a", 0, 0, 0], ["Nb", "4b", 0.5, 0.5, 0.5], ["Cr", "4c", 0.25, 0.25, 0.25], ["Fe", "4d", 0.75, 0.75, 0.75]], "relaxed_in": "r²SCAN", "starting_structure": "a calculated one from the Alexandria database"}, "values": {"magnetic_order": "antiferromagnetic", "kind_of_order_is_decided_in_this_method": true, "net_moment_μB_per_formula_unit": 0.0, "site_moments_μB": {"Cr": [0.23, -0.23], "Fe": [1.14, -1.14]}, "with_spin_orbit": {"sizes_of_spin_moments_μB": {"Cr": 0.25, "Fe": 1.12}}, "without_it_on_the_same_k_points": {"sizes_of_spin_moments_μB": {"Cr": 0.25, "Fe": 1.12}}, "list_of_orders": [{"order": "the ground state's order (spins opposed in 2/3 of the Fe–Fe pairs at 4.32 Å)", "energy_meV_per_magnetic_atom": -37}, {"order": "spins opposed in half of the Fe–Fe pairs at 4.32 Å (0.8 to 1.1 μB on Fe)", "energy_meV_per_magnetic_atom": -25}, {"order": "no moments", "energy_meV_per_magnetic_atom": 0}]}, "ground_state": {"method": "r²SCAN", "program": "dft", "energy_above_hull_meV_per_atom": 110}, "notes_on_the_results": {"notes": ["By their coarse meshes of k-points, the list's energies can be several meV off.", "Spins are opposed in 2/3 of the Fe–Fe pairs at 4.33 Å and in none at 6.13 Å. The spins form alternating (100) layers, 3.1 Å apart.", "This is the lowest state found from 15 collinear starts. The list's distances and energies, per Fe, are from rougher runs with fewer k-points, on the structure relaxed from parallel spins. With the two compared states relaxed and with the full k-points, this state lies 38 meV per Fe below the state without moments."]}}